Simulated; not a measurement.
{"formula": "Sr3Mn2ZrO9", "space_group": "P-3m1", "property": "magnetic ordering temperature, exchange couplings and magnons", "method": {"name": "r²SCAN linear response, with a classical Monte Carlo", "program": "The DFT code and UppASD 6.0.2"}, "notes": ["The spins are turned slightly, with all the electrons free to relax, and the energy is mapped on E = −Σ J e·e over pairs of unit vectors, so a positive J favours parallel spins.", "The magnons are from linear spin-wave theory without anisotropy.", "The response leaves out the U with which the crystal was relaxed.", "The Curie–Weiss temperature is much rougher than an ordering temperature, and can have the wrong sign where couplings compete.", "A coupling's neighbours are the number of such pairs that an atom of its first site has, on average.", "With the same couplings, quantum spins S would have mean-field and Curie–Weiss temperatures (S + 1)/S times as large as these classical ones.", "The remaining notes are on the crystal's structure and ground state.", "In our tests on oxides, the gap in r²SCAN with a U missed measured ones by 0.5 eV on average, and was about as often too wide as too narrow.", "r²SCAN+U can choose the wrong magnetic order, or give one to a crystal that really has none."], "values": {"neel_temperature_K": 98, "mean_field_temperature_K": 184, "curie_weiss_temperature_K": -278, "model_keeps_the_order": true, "magnon_bandwidth_meV": 28, "fastest_magnon_speed_km_per_s": 14, "slowest_magnon_speed_km_per_s": 9.2, "mean_spins_with_what_they_induce_μB": {"Mn": 2.95}, "chief_couplings": [{"pair": "Mn–Mn", "distance_Å": 3.86, "neighbours": 3, "spins": "opposed", "J_meV": -17.1}, {"pair": "Mn–Mn", "distance_Å": 5.51, "neighbours": 6, "spins": "parallel", "J_meV": -2.0}, {"pair": "Mn–Mn", "distance_Å": 5.6, "neighbours": 3, "spins": "opposed", "J_meV": -2.3}]}, "structure": {"cell": {"a": 5.514, "c": 6.796}, "sites": [["Sr", "1a", 0, 0, 0], ["Sr", "2d", "1/3", "2/3", 0.3158], ["Mn", "2d", "1/3", "2/3", 0.8392], ["Zr", "1b", 0, 0, 0.5], ["O", "3e", 0.5, 0, 0], ["O", "6i", 0.1741, 0.8259, 0.6781]], "relaxed_in": "r²SCAN+U (U = 1.7 eV on Mn)", "starting_structure": "a calculated one from the Alexandria database"}, "ground_state": {"method": "r²SCAN+U", "program": "dft", "energy_above_hull_meV_per_atom": 13, "magnetic_order": "antiferromagnetic"}, "notes_on_the_results": {"notes": ["In this calculation it is an insulator.", "All of one atom's couplings add up to: Mn +47.5 meV. In such a sum each counts as positive where it favours this order. The model fades them out between 7 and 14 Å, and each sum is of the faded ones, though the chief couplings are given whole. In the model, parallel spins lie 60 meV per spin above this order, with the structure held.", "In the model this order is stable against every small turn, so no spiral, canting or other order lies lower.", "The response is on a k-mesh of 135 points, with a smearing of 0.05 eV.", "For Cr, Mn, Fe and Ni, r²SCAN's couplings are usually too strong (judging by Alaei et al., arXiv:2504.15764). Classical spins order too low, which partly hides that in the temperature."]}, "run_times": {"this_property": ["r²SCAN single point (15 atoms, 100 k-points, spin-polarised, light settings): 16 s on 4 vCPUs (AMD EPYC).", "r²SCAN single point with exchange couplings (15 atoms, 135 k-points, spin-polarised): 87 s on 16 vCPUs (Intel Xeon).", "UppASD, classical Heisenberg Monte Carlo temperature scan with the model's ground state and spin waves (2 spins and 118 couplings per cell, supercells of some thousands of spins): 2.3 min on 2 vCPUs (AMD EPYC).", "Together these used 29 vCPU-minutes."]}}